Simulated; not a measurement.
{"material": "amorphous Al₅₆Zr₂₆Hf₁₈ oxynitride with 50% N", "nominal_atomic_percent": {"Al": 23.57, "Hf": 7.58, "N": 28.96, "O": 28.96, "Zr": 10.94}, "how_its_cells_were_made": "The learned potential PET-MAD-S 1.6 cooled 6 melts of about 101 atoms (starting temperature 3600 to 4300 K) at 79 to 95 K/ps, with its pressure corrected to DFT's, to 45% of their starting temperature, and then to 300 K in a few ps. VASP, in r²SCAN+rVV10 without spin, then relaxed each glass's atoms and volume at 0 K. Springs kept the hot anions from pairing. So fast a quench leaves more disorder than a real glass has, and the composition may really crystallise or unmix.", "cell": "Number 4 of 6. One cell's values scatter about the glass's.", "atoms_in_the_cell": {"Al": 23, "Hf": 8, "N": 29, "O": 29, "Zr": 11}, "structure": {"method": "A learned potential's quench, last relaxed in r²SCAN+rVV10 by our DFT code.", "cubic_cell_side_angstrom": 10.737, "positions_angstrom": {"Al": [[9.37, 6.07, 9.57], [3.49, 3.43, 8.07], [6.44, 8.79, 2.1], [7.51, 6.86, 7.5], [3.99, 1.7, 3.56], [1.05, 5.63, 2.11], [5.68, 9.13, 7.48], [0.13, 8.04, 0.4], [5.44, 7.13, 9.91], [8.25, 5.05, 5.95], [3.56, 0.52, 9.28], [3.69, 5.41, 10.57], [1.16, 3.84, 9.14], [3.99, 9.09, 4.05], [3.17, 7.43, 1.31], [6.96, 4.58, 0.51], [0.12, 5.39, 4.52], [6.99, 3.37, 2.89], [10.03, 3.34, 0.43], [1.77, 2.53, 5.89], [1.23, 5.54, 7.3], [1.8, 7.82, 5.92], [8.72, 6.57, 2.06]], "Hf": [[6.65, 1.0, 0.04], [10.26, 8.79, 7.82], [7.94, 8.79, 10.15], [0.39, 10.69, 5.01], [1.42, 9.32, 2.59], [8.8, 3.45, 8.62], [4.25, 2.79, 0.58], [4.57, 6.19, 6.75]], "N": [[0.3, 2.13, 4.7], [1.53, 4.6, 3.68], [8.05, 5.12, 7.77], [7.7, 6.84, 5.6], [4.88, 4.35, 7.35], [3.48, 5.58, 1.68], [7.3, 5.21, 2.25], [10.62, 2.57, 9.52], [3.09, 2.58, 2.22], [6.33, 2.85, 0.96], [8.65, 4.44, 10.5], [7.29, 3.96, 4.8], [8.74, 7.67, 8.57], [3.51, 2.51, 5.18], [1.8, 3.75, 7.3], [4.74, 5.6, 4.78], [9.24, 7.25, 0.39], [10.34, 1.71, 1.32], [10.04, 9.82, 3.45], [2.72, 6.81, 7.3], [3.59, 7.24, 10.2], [5.81, 7.37, 8.07], [4.64, 1.0, 10.62], [0.19, 5.39, 8.82], [2.11, 8.82, 4.47], [3.02, 3.84, 9.85], [7.85, 7.94, 3.01], [1.33, 7.37, 1.56], [6.33, 8.16, 0.36]], "O": [[0.66, 6.43, 5.83], [9.69, 10.59, 8.34], [0.61, 4.19, 1.19], [7.54, 1.88, 9.14], [7.15, 9.5, 6.42], [4.33, 0.11, 4.12], [1.88, 0.73, 6.26], [0.68, 8.29, 9.48], [8.57, 2.41, 6.9], [1.45, 9.04, 7.17], [1.92, 10.72, 9.63], [5.55, 5.36, 10.39], [4.11, 9.85, 8.3], [3.7, 1.68, 7.98], [8.97, 0.37, 5.51], [8.67, 10.62, 0.03], [0.16, 9.78, 0.91], [4.53, 9.15, 5.97], [6.93, 10.52, 1.85], [9.79, 4.4, 5.44], [8.22, 2.01, 3.09], [5.92, 1.31, 6.44], [1.62, 0.51, 3.22], [5.37, 8.15, 3.43], [3.4, 9.0, 2.11], [5.34, 2.93, 3.49], [10.15, 6.01, 3.01], [10.12, 8.78, 5.85], [6.74, 10.09, 8.83]], "Zr": [[5.51, 3.27, 5.72], [8.41, 8.87, 4.83], [9.02, 2.45, 4.94], [6.53, 6.35, 3.9], [0.01, 0.58, 10.1], [3.55, 4.52, 3.42], [7.71, 0.58, 7.35], [3.91, 0.44, 6.23], [1.06, 2.48, 2.7], [2.6, 8.42, 8.77], [9.07, 0.23, 2.1]]}}, "density": {"method": "The volume that VASP's r²SCAN+rVV10 gave after the learned potential's quench.", "known_error": "It was 4% from the measured density (root mean square) in 45 oxide glasses and dense films.", "g_per_cm3": 5.26}, "thermal_conductivity": {"method": "Calculated by the harmonic theory of Allen and Feldman, in r²SCAN+rVV10 without spin, by our plane-wave PAW DFT code. That relaxed the cell's atoms again at its volume, to 0.003 eV/Å, and found its force constants by perturbation theory, at 500 eV and Γ. They were interpolated to 4×4×4 wavevectors, with the long-ranged forces of the Born charges. A mode's diffusivity sums its couplings to the others by the heat flux, and we gave that sum's delta function a Gaussian's standard deviation of 1.4 meV, which is four spacings of the lower half of the modes. The modes have Bose–Einstein statistics, and the structure is frozen at every temperature. Anharmonicity, the long free paths of sound waves, any electrons' heat and a film's interfaces are left out.", "known_error": "It usually reads low, and it failed its check on films. For about 55 bulk oxide glasses at room temperature, it gave a median 0.8 of the measured value, and 0.65 to 1.1 for eight in ten. About a quarter of those were measured as diffusivities, which we multiplied by our own heat capacities. For 19 oxide and nitride films the median was 0.8 too, but that range was 0.5 to 1.6, and it predicted the changes between one laboratory's films no better than assuming none. In–Zn and In–Ga–Zn oxides read 0.45 to 0.75, and no oxide of Hf or Zr could be checked. Other temperatures are nearly unchecked, and the cold values can be much lower still, as Si₃N₄'s was at 100 K.", "at_300_k_w_per_m_k": 0.9, "along_x_y_and_z_at_300_k_w_per_m_k": [0.884, 0.896, 0.92], "by_temperature_w_per_m_k": {"100 K": 0.381, "150 K": 0.568, "200 K": 0.713, "250 K": 0.821, "300 K": 0.9, "400 K": 1.0, "500 K": 1.06, "600 K": 1.1}}, "dielectric_response": {"method": "Perturbation theory in r²SCAN+rVV10 by our DFT code, on a shifted 2×2×2 mesh, with the ions' part from the harmonic modes at Γ. One soft mode can dominate that part in a cell.", "known_error": "These weren't themselves checked against measurements. In 356 oxide cells both constants were a median 2% above those of a method in VASP, whose static constant erred by about 25% against measured oxides. That one was 1.6 to 1.8 times too high for five of nine films with much La or Zr, and only 0.4 to 0.6 of the four highest measured constants, those of Nb₂O₅, SrTa₂O₆, LaLuO₃ and a bismuth borate.", "electronic_dielectric_constant": 4.77, "static_dielectric_constant": 19.4, "mean_born_charges_e": {"Al": 2.74, "Hf": 4.53, "N": -2.82, "O": -2.4, "Zr": 4.74}}, "run_times": ["r²SCAN+rVV10 relaxation, perturbation theory with a field and Allen–Feldman sums in our DFT code (100 atoms): 636 s on 16 vCPUs (AMD EPYC)."]}